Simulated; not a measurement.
{"material": "a (001) superlattice of rutile TiO₂ and HfO₂, with 1 and 3 planes of cations in turn, stress-free", "wanted": "its permittivity, soft modes and gap, as a capacitor's dielectric", "series": ["a (001) superlattice of rutile TiO₂ and another oxide, with 1 and 3 planes of cations in turn, stress-free: that oxide changes", "a (hkl) superlattice of rutile TiO₂ and HfO₂, with 1 and 3 planes of cations in turn, stress-free: the layers' plane changes", "a (001) superlattice of rutile TiO₂ and HfO₂, stress-free: the number of planes of each changes"], "method": "Plane-wave PAW DFT in VASP 6.6.1 (a patched build, r10), at 0 K and without spin, in a neutral periodic cell, Ti₂Hf₆O₁₆. It has a cutoff of 600 eV, mostly the GW potentials, a correction for Pulay stress, and 16 k-points, moved a quarter of a step off Γ. The learned potential PET-MAD searched for distortions from 34 shaken starts, and PBEsol relaxed its lowest minimum. Each functional relaxed the atoms and the lattice itself, and went on downhill wherever a vibration at Γ was unstable, alone or with a strain, whose stiffness was taken from the learned potential. So only distortions with this cell's period were tried. Force constants are by central differences: along all 69 directions in PBEsol, and along the soft and polar ones (10 in r²SCAN+rVV10 and 10 in the LDA) in the others, with PBEsol's between the rest. Optical permittivities and Born charges are by perturbation theory, which VASP doesn't have for meta-GGAs. So each permittivity that is labelled r²SCAN+rVV10 has that functional's structure and forces, but PBEsol's optical part and Born charges on that structure. For fields of 1 MV/cm, the atoms are relaxed at fixed strain under the field's forces on their zero-field Born charges, with the symmetry that the field leaves. Gaps are on a finer mesh through Γ. A hybrid's is for the r²SCAN+rVV10 structure, as PBEsol's gap there plus the hybrid's change from it on a coarse mesh. The dielectric-dependent hybrid is PBE0 with its share of exact exchange set to 1 over PBEsol's mean optical permittivity there.", "definitions": "Permittivities are relative and at fixed strain, for one domain with classical ions at 0 K, and have no part from moving walls, hopping defects or carriers. a, b and c are the conventional axes of the ideal rutile structure, as this cell deforms them. Where it shears them, values along a, b and c are along the three perpendicular directions that lie nearest to them. A mean is a third of the trace. A numerical range is for every force constant being 0.1 eV/Å² stiffer or softer, and a permittivity is given as over a value where a direction that carries a dipole is too flat to resolve. The permittivity between two fields is the change in electric displacement over the change in field, each applied to the relaxed cell. An axis's soft mode is the lowest transverse vibration that gives at least a tenth of the ions' permittivity along it, or else the one that gives most. Where several give about a tenth, a slight change in the forces can change which that is. A negative frequency is an imaginary one. A polar distortion is one that allows a polarisation which the ions on their ideal sites wouldn't, and may be only a dopant's off-centring. Shifts are from the nearest ideal sites, less the anions' mean shift. Their polarisation has no part from the electrons, and includes that of the atoms that move around a dopant or vacancy, which isn't ferroelectricity. Space groups hold within 0.012 Å, and coordinations are Hoppe's effective ones. A cell's framework is the bonds of the cations on Ti's sites, up to 1.3 times each one's mean length. The cell counts as its phase while it keeps most of the ideal framework's bonds, gains few others, and keeps roughly its shape, so it may be tilted, distorted, or rebuilt around a dopant.", "known_errors": ["Against measurements, where the first method is judged by marks that were set beforehand. In these checks alone, a cell with any polar distortion counts as having a 1/ε of 0, since none of the measured crystals is ferroelectric.", "1/ε of rutile, anatase, SnO₂ and GeO₂ at room temperature, in r²SCAN+rVV10, PBEsol and the LDA: 7 values are off by a mean 27%, 31% and 21%, or with signs −23%, −31% and −19% (mark 20%). That misses.", "1/ε of rutile, titanates and BaZrO₃ under 50 K, in r²SCAN+rVV10, PBEsol and the LDA: 6 values are off by a mean 32%, 49% and 31%, or with signs −27%, −49% and −2.7% (mark 20%). That misses.", "1/ε between undoped oxides or their axes, in r²SCAN+rVV10, PBEsol and the LDA: 20 changes are off by 23%, 24% and 26% of their mean size (mark 50%); the sign is right in 20, 20 and 20 of 20 (mark 80%). That passes. Scored again afterwards, with each polar cell's own permittivity: 20 changes are off by 24%, 26% and 26% of their mean size; the sign is right in 20, 19 and 20 of 20.", "SrTiO₃'s permittivity between ±1 MV/cm at room temperature, from a fit that is probably extrapolated, and which of two directions in rutile a field lowers more, in r²SCAN+rVV10, PBEsol and the LDA: 1 value is off by 39%, 54% and 17%, or with signs 39%, 54% and 17% (mark 30%); the sign is right in 1, 1 and 1 of 1 (mark 100%). That misses.", "Undoped oxides' soft modes at room temperature, in r²SCAN+rVV10, PBEsol and the LDA: 11 values are off by a mean 17%, 27% and 15%, or with signs −14%, −27% and −9% (mark 15%). That misses.", "Undoped oxides' lattice constants at room temperature, in r²SCAN+rVV10, PBEsol and the LDA: 12 values are off by a mean 0.2%, 0.3% and 1.2%, or with signs −0.2%, −0.3% and −1.2% (mark 0.5%). That passes.", "Undoped oxides' optical permittivity, which for the first method is PBEsol's on its structure, in r²SCAN+rVV10, PBEsol and the LDA: 7 values are off by a mean 15%, 16% and 15%, or with signs 15%, 16% and 15% (mark 10%). That misses.", "Undoped oxides' gaps, mostly optical ones, in HSE06, the dielectric-dependent hybrid, r²SCAN+rVV10, PBEsol and the LDA: 18 values are off by a mean 8%, 6%, 29%, 42% and 40%, or with signs −2.6%, 3.0%, −29%, −42% and −40% (mark 10%); 11 changes are off by 38%, 20%, 38%, 48% and 43% of their mean size (mark 50%); the sign is right in 10, 11, 10, 9 and 10 of 11 (mark 80%). That passes.", "No superlattice has a check against measurements.", "Undoped rutile TiO₂ is much too soft here. Its permittivity in r²SCAN+rVV10 is about 270 along a and 440 along c, against a measured 90 and 167 at room temperature, and 115 and 251 at 4 K (Samara and Peercy). So it probably turns polar too readily with strain or dopants. In PBEsol even the stress-free crystal distorts, by its vibration at (½, ½, ¼), which the real one doesn't.", "A ferroelectric cell's permittivity is that of one frozen domain. So a dopant or strain that makes it more polar can lower it here, and yet raise it at room temperature, by bringing the Curie point nearer. No such permittivity has a check against measurements.", "A finer k-mesh moved a soft mode's force constant by up to 0.1 eV/Å² in rutile, anatase and SrTiO₃, which is about 3% of a permittivity of 100, and 30% of one of 1,000. Equivalent axes can differ by as much. Four cases were repeated whole on finer meshes, which moved their gaps by under 1%.", "In the first 63 repeats in Quantum ESPRESSO, with other potentials, PBEsol's 1/ε differed by a median 3%. Soft crystals differed more: KTaO₃'s permittivity was about 330 here and 2,500 there, and BaO's 109 and 75.", "The learned potential slightly favours polar forms. Of the first 135 cells that were searched again from another seed, two ended lower, by 1 and 4 meV per formula unit. "], "static_permittivity_normal_to_the_layers": {"r²SCAN+rVV10": 53.4, "PBEsol": 63.7, "LDA": 52.6}, "static_permittivity_along_a_b_c": {"r²SCAN+rVV10": [42.3, 42.3, 53.4], "PBEsol": [49.2, 49.2, 63.7], "LDA": [42.6, 42.6, 52.6]}, "mean_static_permittivity": {"r²SCAN+rVV10": 46.0, "PBEsol": 54.1, "LDA": 46.0}, "optical_permittivity_along_a_b_c": {"PBEsol on the r²SCAN+rVV10 structure": [5.19, 5.19, 5.86], "PBEsol": [5.18, 5.18, 5.86], "LDA": [5.23, 5.23, 5.9]}, "normal to the layers": {"static_permittivity's_numerical_range": {"r²SCAN+rVV10": [52.4, 54.4], "PBEsol": [62.3, 65.2], "LDA": [51.8, 53.6]}, "permittivity_between_fields_of_±1_MV_per_cm": {"r²SCAN+rVV10": 53.0, "PBEsol": 62.8, "LDA": 52.4}, "polarisation_gained_in_each_field_uC_per_cm2": {"r²SCAN+rVV10": [4.6, 4.6], "PBEsol": [5.47, 5.47], "LDA": [4.55, 4.55]}, "energy_stored_in_each_field_J_per_cm3": {"r²SCAN+rVV10": [2.29, 2.29], "PBEsol": [2.7, 2.7], "LDA": [2.26, 2.26]}}, "soft_mode_along_a_b_c_per_cm": {"r²SCAN+rVV10": [182, 182, 90], "PBEsol": [169, 169, 82], "LDA": [174, 174, 87]}, "its_share_of_the_ions'_permittivity": {"r²SCAN+rVV10": [0.37, 0.37, 0.27], "PBEsol": [0.36, 0.36, 0.32], "LDA": [0.39, 0.39, 0.24]}, "the_cell's_lowest_and_highest_optical_vibration_per_cm": {"PBEsol": [51, 800]}, "gap_eV": {"r²SCAN+rVV10": 3.0, "PBEsol": 2.6, "LDA": 2.62, "HSE06": 4.29, "dielectric-dependent hybrid": 4.4}, "dielectric-dependent_hybrid's_share_of_exact_exchange": 0.185, "space_group": {"r²SCAN+rVV10": "Cmmm", "PBEsol": "Cmmm", "LDA": "Cmmm"}, "a_b_c_A": {"r²SCAN+rVV10": [4.762, 4.762, 3.154], "PBEsol": [4.769, 4.769, 3.148], "LDA": [4.733, 4.733, 3.129]}, "angles_deg": {"r²SCAN+rVV10": [90.0, 90.0, 90.1], "PBEsol": [90.0, 90.0, 90.1], "LDA": [90.0, 90.0, 90.0]}, "volume_per_formula_unit_A3": {"r²SCAN+rVV10": 35.76, "PBEsol": 35.81, "LDA": 35.04}, "mean_polar_shift_of_Ti_along_a_b_c_A": {"r²SCAN+rVV10": [0.0, 0.0, 0.0], "PBEsol": [0.0, 0.0, 0.0], "LDA": [0.0, 0.0, 0.0]}, "what_explains_them_in_r²SCAN+rVV10": {"by_element": {"Hf": {"mean_bond_A": 2.077, "shortest_bond_A": 2.055, "coordination": 6.0, "largest_shift_A": 0.03, "mean_PBEsol_born_charge_along_a_b_c_e": [5.54, 5.54, 6.53]}, "Ti": {"mean_bond_A": 1.98, "shortest_bond_A": 1.978, "coordination": 6.0, "largest_shift_A": 0.0, "mean_PBEsol_born_charge_along_a_b_c_e": [5.86, 5.86, 6.58]}, "O": {"largest_shift_A": 0.08, "mean_PBEsol_born_charge_along_a_b_c_e": [-2.81, -2.81, -3.27]}}, "framework's_bonds": {"ideal": 48, "lost": 0, "new": 0}, "valence_edge": {"over_the_mean_potential_at_the_oxygen_cores_eV": 122.34, "elements'_shares": {"O": 0.99}}, "conduction_edge": {"over_the_mean_potential_at_the_oxygen_cores_eV": 125.34, "elements'_shares": {"Ti": 0.76, "Hf": 0.17, "O": 0.07}}}, "changes": {"from": "rutile TiO₂, stress-free", "1000 over the mean static permittivity": {"r²SCAN+rVV10": 18.6, "PBEsol": 16.4, "LDA": 17.7, "methods_agree_on_the_sign": "yes"}, "the gap, in eV": {"r²SCAN+rVV10": 0.79, "PBEsol": 0.73, "LDA": 0.78, "HSE06": 0.89, "dielectric-dependent hybrid": 1.4, "methods_agree_on_the_sign": "yes"}}, "wholly_in_r²SCAN+rVV10": {"method": "The same structure and force constants, with r²SCAN+rVV10's own optical permittivity and Born charges, from finite fields on a k-mesh of their own. In tests in PBEsol, such meshes made the optical permittivity 2 to 3% too low.", "static_permittivity_along_a_b_c": [40.4, 40.4, 50.5], "optical_permittivity_along_a_b_c": [4.61, 4.61, 5.22]}, "r²SCAN+rVV10_structure": {"cell_A": [[4.757, 4.757, 0.0], [4.766, -4.766, 0.0], [-4.762, 0.004, -6.308]], "fractional_positions": {"Hf": "0.3773 0.8773 0.7545; 0.1227 0.6227 0.2455; 0.8773 0.3773 0.7545; 0.2500 0.2500 0.5000; 0.6227 0.1227 0.2455; 0.7500 0.7500 0.5000", "Ti": "0.0000 0.0000 0.0000; 0.5000 0.5000 0.0000", "O": "0.3809 0.1900 0.7618; 0.3809 0.5718 0.7618; 0.0555 0.7500 0.5000; 0.4445 0.7500 0.5000; 0.1191 0.3100 0.2382; 0.1191 0.9282 0.2382; 0.2051 0.5000 0.0000; 0.8809 0.0718 0.7618; 0.8809 0.6900 0.7618; 0.5555 0.2500 0.5000; 0.9445 0.2500 0.5000; 0.6191 0.4282 0.2382; 0.2949 0.0000 0.0000; 0.7051 0.0000 0.0000; 0.6191 0.8100 0.2382; 0.7949 0.5000 0.0000"}}, "run_times": ["a search with the learned potential PET-MAD (24 atoms): 57 s on 16 vCPUs (AMD EPYC).", "PBEsol relaxation in VASP, 2 runs (24 atoms): 226 to 480 s each on 16 vCPUs (AMD EPYC).", "PBEsol forces on displaced atoms in VASP, 2 runs (24 atoms): 675 to 687 s each on 16 vCPUs (AMD EPYC).", "r²SCAN+rVV10 relaxation in VASP (24 atoms): 1,159 s on 16 vCPUs (AMD EPYC).", "PBEsol permittivity and Born charges by perturbation theory in VASP, 2 runs (24 atoms): 2,073 to 2,183 s each on 16 vCPUs (AMD EPYC).", "r²SCAN+rVV10 forces on displaced atoms in VASP, 3 runs (24 atoms): 614 to 837 s each on 16 vCPUs (AMD EPYC, Intel Xeon).", "r²SCAN+rVV10 relaxation under constant forces in VASP (24 atoms): 1,480 s on 16 vCPUs (AMD EPYC).", "r²SCAN+rVV10 levels on a fine mesh in VASP (24 atoms): 673 s on 16 vCPUs (AMD EPYC).", "PBEsol relaxation under constant forces in VASP (24 atoms): 264 s on 16 vCPUs (AMD EPYC).", "PBEsol levels on a fine mesh in VASP, 2 runs (24 atoms): 345 to 362 s each on 16 vCPUs (AMD EPYC, Intel Xeon).", "LDA relaxation in VASP (24 atoms): 473 s on 16 vCPUs (AMD EPYC).", "LDA forces on displaced atoms in VASP (24 atoms): 659 s on 16 vCPUs (AMD EPYC).", "LDA permittivity and Born charges by perturbation theory in VASP (24 atoms): 2,845 s on 16 vCPUs (AMD EPYC).", "LDA relaxation under constant forces in VASP (24 atoms): 181 s on 16 vCPUs (Intel Xeon).", "LDA levels on a fine mesh in VASP (24 atoms): 282 s on 16 vCPUs (Intel Xeon).", "HSE06 single point in VASP (24 atoms): 1,103 s on 32 vCPUs (AMD EPYC).", "dielectric-dependent hybrid single point in VASP (24 atoms): 748 s on 32 vCPUs (AMD EPYC).", "r²SCAN+rVV10 permittivity and Born charges in finite fields in VASP (24 atoms): 1,763 s on 32 vCPUs (Intel Xeon)."]}